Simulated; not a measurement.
{"material": "amorphous Sc₂O₃", "defect": "C in place of Sc", "method": "These results are calculated by density functional theory, in the hybrid HSE06 unless a key names another functional. The film is modelled by 6 periodic cells, with no surface, which were chosen from 11 for a low energy and a wide gap. First the learned potential PET-MAD-S 1.6 quenched them from the melt at about 300 K/ps, with springs to keep hot anions from pairing. r²SCAN then aged each by keeping whichever of over 100 local disturbances lowered it, and r²SCAN+rVV10 relaxed it to zero stress. Plain r²SCAN then relaxed its atoms once more. Each site is a random Sc atom of a cell. The film only relaxes about the defect, and isn't melted or annealed with it, so an impurity that was there during growth may be bonded otherwise. Our plane-wave PAW DFT code relaxed each charge at fixed volume and spin, first in r²SCAN (500 eV) from distorted starts and from the neighbouring charges' structures, and then in HSE06 (450 eV) from the best of those, at Γ. Spin–orbit coupling and zero-point motion are left out. Charged cells have Kumagai and Oba's correction, and vertical levels that of Gake et al., both in our own code, with the film's dielectric constants from perturbation theory in r²SCAN, at Γ in one to three of its cells.", "known_error": "In our tests, mostly on vacancies, H and main-group guests in oxides and nitrides, a site's thermodynamic level in HSE06 moved by 0.05 eV in VASP at the same structures (root mean square), by 0.2 in a cell four times as large, and by 0.2 with 60% more starts, which moved a mean of six sites by 0.1. Most hardly moved, and a few by 1 eV or more. Those starts moved HSE06's vertical levels by 0.4 eV, and formation energies in both HSE06 and r²SCAN by 0.2, apart from two sites in Si₃N₄. Where we compared them, HSE06's gaps of such cells lay from about 1.5 eV under measured ones (SiO₂ and AlN) to about 1 over (Nb₂O₅), so whether a level near an edge is in a real film's gap isn't settled.", "check_against_measurements": "In HSE06, eleven vertical levels in amorphous oxides were 0.9 eV from measured absorption, photoemission and detrapping energies (root mean square), which misses our bar of 0.6, though an absorption also has the attraction that these leave out. The error in a change was 1.2 eV, against 2.1 for predicting none. HSE06's thermodynamic levels in two silicate glasses failed against redox potentials in melts: under 80% of pairs were in order, and changes were worse than predicting none. A melt compensates each charge and these cells don't, and the errors follow the defect's charge, by about 1 eV for each unit.", "definitions": "A level is the Fermi level at which two relaxed charges are equal in energy, whatever barrier lies between them. A vertical level keeps the atoms of its first charge, and has no attraction between electron and hole. Each method's edges are its own highest filled and lowest empty levels of the same cell with nothing added. They can be tail states, and they and the film's own traps can lie on the miscoordinated atoms that a fast quench leaves. U is the level at which a charge gains an electron less that at which it loses one. It is given only at sites where every carrier is on or beside the defect, and the spin on the C changes in both steps with no bond between anions made or broken, so its mean needn't be the difference of the mean levels. A carrier counts as spread if under about half of it lies in a sphere of 15 atoms' volume. So small a cell can't hold a shallow, hydrogen-like state. A state with no unpaired electron is spin-restricted. Each method has its own state of each charge, which is the lowest that it found, except that one with a spread carrier has to be 0.7 eV lower to count, and one with a carrier trapped elsewhere 0.5 eV. Charges that weren't tried can be lower, as the film itself can trap further carriers. A bond is any contact within 0.45 Å of the covalent radii's sum that no third atom bridges at over 80°. Formation energies have the Fermi level at the method's own valence edge, and exchange atoms with graphite and hcp Sc. They leave out what the glass itself gained, where undoing the defect shows a gain. If the C held all the change, its formal valence would be the charge plus 3. An atom's spin or share is that in its Voronoi cell.", "charges_tried": ["+1", "0", "−1"], "site": "5 of 6", "place_angstrom": [9.2, 7.08, 8.05], "bonds_of_the_Sc_that_was_there_in_r2scan": "O at 2.07, O at 2.09, O at 2.12, O at 2.14, O at 2.20, O at 2.38 Å", "the_host_cells_atoms_by_number_of_bonds_in_r2scan": {"O": {"3": 8, "4": 53, "5": 2}, "Sc": {"5": 11, "6": 26, "7": 5}}, "structure_before_relaxing_made_from_the_r2scan_host": {"lattice_angstrom": [[10.518, -0.123, 0.108], [-0.118, 10.982, 0.083], [0.105, 0.084, 10.846]], "positions_angstrom": {"O1": [6.5, -0.03, 3.46], "O2": [6.84, 2.67, 5.05], "O3": [3.23, 4.29, 2.77], "O4": [3.95, -0.95, 3.33], "O5": [5.04, 7.86, 0.3], "O6": [5.99, 0.11, 6.39], "O7": [1.18, 1.28, 5.27], "O8": [9.23, 2.09, 10.16], "O9": [8.89, 8.97, 6.63], "O10": [5.4, 5.91, -1.46], "O11": [10.9, 10.58, 10.19], "O12": [6.25, -0.32, 0.74], "O13": [9.0, -0.37, 1.39], "O14": [6.27, 8.39, 5.98], "O15": [8.16, 3.49, 7.5], "O16": [5.26, 9.25, 8.31], "O17": [3.16, 1.71, 8.37], "O18": [5.86, 2.42, 2.44], "O19": [6.55, 3.13, 10.33], "O20": [8.63, 0.66, 7.03], "O21": [10.67, 5.75, 2.15], "O22": [0.53, 10.8, 7.45], "O23": [5.48, 3.18, 7.77], "O24": [0.5, 2.74, 8.07], "O25": [7.52, 6.22, 3.82], "O26": [0.6, 2.98, 2.21], "O27": [2.74, 4.35, 7.74], "O28": [1.46, 2.12, 10.8], "O29": [7.48, 7.95, 8.78], "O30": [11.72, 0.1, 1.99], "O31": [9.42, 0.78, 4.06], "O32": [5.35, 4.83, 4.64], "O33": [3.49, 9.95, 0.95], "O34": [5.79, 8.33, 3.07], "O35": [3.35, 1.62, 3.09], "O36": [3.02, 10.1, 9.26], "O37": [5.55, 5.5, 1.45], "O38": [8.7, 8.67, 3.5], "O39": [9.23, 3.96, 4.58], "O40": [8.34, 5.58, 9.3], "O41": [8.46, 2.61, 1.83], "O42": [0.13, 5.57, 7.64], "O43": [3.38, 10.1, 5.92], "O44": [1.27, 3.91, 5.24], "O45": [11.55, 6.57, 4.77], "O46": [8.19, 5.34, 1.13], "O47": [3.52, 7.18, 3.81], "O48": [-0.1, 8.02, 9.47], "O49": [8.73, 6.26, 6.18], "O50": [6.28, 5.56, 6.9], "O51": [2.6, 6.85, 1.38], "O52": [7.87, 8.06, 0.92], "O53": [2.52, 6.78, 9.68], "O54": [5.7, 11.73, 9.17], "O55": [8.25, 10.55, 9.48], "O56": [1.39, 8.05, 7.1], "O57": [3.48, 4.03, 10.62], "O58": [3.83, 2.79, 5.69], "O59": [3.76, 6.68, 6.73], "O60": [0.93, 9.63, 4.45], "O61": [-0.04, 8.36, 1.3], "O62": [3.76, 12.43, 0.53], "O63": [0.44, 4.79, 10.35], "Sc64": [4.93, 9.73, 10.27], "Sc65": [2.27, 8.16, 5.33], "Sc66": [4.77, 0.51, 2.03], "Sc67": [1.0, 6.9, 11.03], "Sc68": [4.08, 6.03, 10.86], "Sc69": [-0.15, 9.83, 2.69], "Sc70": [2.46, 0.13, 4.19], "Sc71": [1.27, 9.39, 8.56], "Sc72": [10.0, 0.84, 8.66], "Sc73": [1.88, 3.52, 9.44], "Sc74": [7.03, 6.83, 10.56], "Sc75": [2.06, 2.59, 6.62], "Sc76": [2.07, 5.88, 3.12], "Sc77": [4.53, 3.13, 3.89], "Sc78": [4.14, 10.96, 7.67], "Sc79": [3.9, 8.4, 2.1], "Sc80": [8.91, 6.89, 2.31], "Sc81": [5.51, 6.31, 3.33], "Sc82": [9.27, 9.21, -0.13], "Sc83": [2.1, 6.3, 7.84], "Sc84": [7.44, 4.71, 5.33], "Sc85": [7.19, 9.55, 2.24], "Sc86": [7.39, 1.07, 10.39], "Sc87": [6.74, 4.52, 8.58], "Sc88": [9.63, 4.0, 8.81], "Sc89": [10.09, -0.31, 5.8], "Sc90": [7.99, 7.82, 5.19], "Sc91": [4.67, 2.43, 9.55], "Sc92": [5.48, 7.33, 7.62], "Sc93": [4.44, 4.57, 6.56], "Sc94": [2.24, 11.23, 10.89], "Sc95": [7.3, 9.84, 7.71], "Sc96": [10.63, 2.53, 4.25], "Sc97": [6.94, 1.9, 6.86], "Sc98": [2.62, 2.8, 1.51], "Sc99": [7.62, 1.66, 3.51], "Sc100": [6.74, 3.82, 1.28], "Sc101": [9.84, 4.16, 1.33], "Sc102": [5.27, 9.84, 4.9], "Sc103": [-0.06, 5.33, 5.59], "Sc104": [-0.33, 1.41, 0.99], "C105": [9.2, 7.08, 8.05]}}, "gap_in_hse06_ev": 5.32, "gap_in_r2scan_ev": 4.04, "levels": [{"charges": "+1/0", "above_valence_edge_in_hse06_ev": 4.72, "below_conduction_edge_in_hse06_ev": 0.61, "above_valence_edge_in_r2scan_ev": 3.83}, {"charges": "0/−1", "above_valence_edge_in_hse06_ev": 2.65, "below_conduction_edge_in_hse06_ev": 2.67, "above_valence_edge_in_r2scan_ev": 1.77}, {"charges": "+1/−1", "above_valence_edge_in_hse06_ev": 3.68, "below_conduction_edge_in_hse06_ev": 1.64, "above_valence_edge_in_r2scan_ev": 2.8}], "vertical_levels": [{"from_charge": "0", "to_charge": "+1", "above_valence_edge_in_hse06_ev": 2.41, "below_conduction_edge_in_hse06_ev": 2.91}, {"from_charge": "−1", "to_charge": "0", "above_valence_edge_in_hse06_ev": 0.6, "below_conduction_edge_in_hse06_ev": 4.73}], "u_by_charge_in_hse06_ev": {"0": -2.07}, "states_in_hse06": [{"charge": "+1", "unpaired_electrons": 0, "lowest_of_the_charges_tried_at_fermi_levels": "below 3.68 eV", "formation_energy_in_r2scan_ev": 5.28, "correction_included_in_hse06_ev": -0.06, "bonds_of_the_added_C": "O at 1.26, O at 1.28, O at 1.29 Å", "unpaired_electrons_tried_in_either_method": [0], "starts": {"HSE06": 1, "r²SCAN": 9}, "largest_force_ev_per_angstrom": 0.014, "relaxed_positions_of_atoms_that_moved_over_0.15_angstrom": {"O3": [3.18, 4.37, 2.47], "O7": [1.2, 1.61, 5.24], "O9": [8.67, 9.48, 6.29], "O14": [6.09, 8.18, 5.82], "O16": [5.41, 9.15, 8.38], "O17": [3.34, 1.53, 8.2], "O20": [8.63, 0.86, 7.23], "O21": [10.67, 5.68, 1.93], "O25": [8.32, 6.16, 4.32], "O26": [0.54, 3.01, 2.02], "O27": [2.83, 4.24, 7.69], "O28": [1.49, 2.14, 10.66], "O29": [7.64, 7.83, 8.4], "O31": [9.44, 0.94, 4.01], "O34": [5.7, 8.24, 3.23], "O37": [5.55, 5.36, 1.19], "O39": [9.26, 3.82, 4.94], "O40": [8.46, 5.88, 8.94], "O42": [0.44, 5.4, 7.14], "O43": [3.4, 10.32, 5.9], "O44": [1.25, 4.56, 4.45], "O45": [11.09, 7.06, 4.37], "O47": [3.23, 7.32, 3.92], "O48": [0.14, 8.1, 9.59], "O49": [8.82, 6.72, 6.89], "O53": [2.45, 6.27, 9.59], "O56": [1.68, 8.09, 7.02], "O57": [3.53, 3.9, 10.54], "O58": [3.74, 2.9, 5.52], "O59": [3.97, 6.49, 6.56], "O60": [0.83, 9.99, 4.49], "O63": [0.21, 4.81, 10.1], "Sc65": [1.89, 8.41, 5.12], "Sc68": [4.02, 5.87, 10.94], "Sc70": [2.5, 0.34, 4.24], "Sc73": [1.85, 3.76, 9.47], "Sc74": [6.8, 6.72, 11.04], "Sc75": [2.22, 2.44, 6.8], "Sc76": [1.89, 5.87, 3.05], "Sc77": [4.41, 3.34, 3.7], "Sc78": [4.2, 10.82, 7.69], "Sc80": [9.08, 6.92, 2.43], "Sc81": [5.03, 6.84, 4.63], "Sc83": [2.18, 6.24, 7.63], "Sc84": [7.44, 4.55, 5.4], "Sc88": [9.8, 4.19, 8.35], "Sc89": [10.04, 0.03, 5.79], "Sc90": [8.06, 7.97, 5.25], "Sc93": [4.51, 4.42, 6.55], "Sc95": [7.37, 10.0, 7.74], "Sc96": [10.69, 2.75, 4.13], "Sc101": [9.73, 4.13, 1.11], "Sc103": [-0.22, 5.64, 5.25], "C105": [8.35, 6.82, 8.06]}}, {"charge": "0", "unpaired_electrons": 1, "carriers": "on or beside the defect", "formation_energy_in_r2scan_ev": 9.11, "bonds_of_the_added_C": "O at 1.35, O at 1.37, O at 1.38 Å", "atoms_with_most_spin": [{"atom": "C105", "spin": 0.63}], "other_minima": [{"uncorrected_energy_over_this_in_hse06_ev": 0.21, "unpaired_electrons": 1}], "unpaired_electrons_tried_in_either_method": [1], "starts": {"HSE06": 2, "r²SCAN": 15}, "largest_force_ev_per_angstrom": 0.038, "relaxed_positions_of_atoms_that_moved_over_0.15_angstrom": {"O3": [3.18, 4.38, 2.47], "O7": [1.19, 1.63, 5.24], "O8": [9.2, 1.96, 10.29], "O9": [8.72, 9.45, 6.27], "O14": [6.09, 8.17, 5.77], "O16": [5.39, 9.14, 8.37], "O17": [3.31, 1.52, 8.21], "O20": [8.64, 0.83, 7.23], "O21": [10.67, 5.68, 1.94], "O25": [8.28, 6.14, 4.21], "O26": [0.54, 3.01, 2.05], "O27": [2.85, 4.23, 7.69], "O29": [7.57, 7.8, 8.21], "O31": [9.42, 0.97, 4.04], "O34": [5.69, 8.24, 3.2], "O37": [5.57, 5.36, 1.17], "O39": [9.3, 3.85, 5.03], "O40": [8.38, 5.85, 8.96], "O42": [0.49, 5.45, 7.16], "O43": [3.4, 10.33, 5.9], "O44": [1.26, 4.59, 4.47], "O45": [11.1, 7.09, 4.39], "O47": [3.22, 7.33, 3.9], "O48": [0.2, 8.14, 9.62], "O49": [8.71, 6.48, 6.73], "O53": [2.44, 6.24, 9.59], "O55": [8.26, 10.39, 9.53], "O56": [1.71, 8.12, 7.03], "O58": [3.73, 2.87, 5.52], "O59": [3.97, 6.48, 6.52], "O60": [0.84, 10.01, 4.5], "O63": [0.2, 4.83, 10.12], "Sc65": [1.91, 8.43, 5.12], "Sc68": [4.03, 5.88, 10.92], "Sc70": [2.51, 0.36, 4.26], "Sc72": [10.08, 0.94, 8.75], "Sc73": [1.84, 3.8, 9.47], "Sc74": [6.83, 6.7, 10.97], "Sc75": [2.2, 2.44, 6.82], "Sc76": [1.88, 5.88, 3.06], "Sc77": [4.4, 3.34, 3.7], "Sc78": [4.22, 10.82, 7.7], "Sc80": [9.05, 6.91, 2.41], "Sc81": [5.01, 6.83, 4.61], "Sc83": [2.23, 6.26, 7.63], "Sc88": [9.78, 4.29, 8.35], "Sc89": [10.04, 0.03, 5.8], "Sc93": [4.52, 4.4, 6.55], "Sc96": [10.69, 2.78, 4.16], "Sc101": [9.73, 4.13, 1.12], "Sc103": [-0.21, 5.68, 5.3], "C105": [8.52, 6.86, 8.03]}}, {"charge": "−1", "unpaired_electrons": 0, "carriers": "on or beside the defect", "lowest_of_the_charges_tried_at_fermi_levels": "above 3.68 eV", "formation_energy_in_r2scan_ev": 10.88, "correction_included_in_hse06_ev": 0.26, "bonds_of_the_added_C": "O at 1.28, O at 1.30, Sc at 2.42 Å", "unpaired_electrons_tried_in_either_method": [0, 2], "starts": {"HSE06": 1, "r²SCAN": 26}, "largest_force_ev_per_angstrom": 0.04, "relaxed_positions_of_atoms_that_moved_over_0.15_angstrom": {"O3": [3.16, 4.34, 2.48], "O5": [5.14, 7.79, 0.46], "O7": [1.19, 1.65, 5.21], "O8": [9.13, 1.87, 10.25], "O9": [8.69, 9.51, 6.31], "O14": [6.11, 8.2, 5.86], "O15": [8.16, 3.64, 7.54], "O16": [5.45, 9.06, 8.39], "O17": [3.27, 1.51, 8.14], "O19": [6.41, 2.78, 10.34], "O20": [8.64, 0.86, 7.27], "O21": [10.72, 5.75, 1.89], "O22": [0.55, 10.94, 7.38], "O25": [8.32, 6.22, 4.39], "O26": [0.49, 3.12, 1.98], "O27": [2.87, 4.26, 7.71], "O28": [1.41, 2.13, 10.62], "O29": [7.77, 7.53, 8.44], "O30": [11.67, 0.22, 1.92], "O31": [9.44, 0.98, 4.0], "O33": [3.42, 9.8, 0.95], "O34": [5.72, 8.25, 3.29], "O37": [5.58, 5.23, 1.15], "O39": [9.29, 3.87, 4.95], "O40": [8.16, 4.82, 10.23], "O42": [0.48, 5.47, 7.23], "O43": [3.42, 10.32, 5.88], "O44": [1.27, 4.59, 4.5], "O45": [11.06, 7.06, 4.33], "O46": [8.1, 5.42, 1.75], "O47": [3.22, 7.31, 3.94], "O48": [0.16, 8.1, 9.59], "O49": [8.92, 6.8, 6.74], "O50": [6.4, 5.44, 6.93], "O53": [2.59, 6.49, 9.57], "O54": [5.62, 11.51, 9.2], "O55": [8.19, 10.28, 9.52], "O56": [1.69, 8.11, 6.97], "O57": [3.48, 3.89, 10.53], "O58": [3.74, 2.92, 5.51], "O59": [4.03, 6.48, 6.59], "O60": [0.84, 10.03, 4.48], "O61": [0.06, 8.49, 1.42], "O62": [3.65, 12.3, 0.5], "O63": [0.37, 4.96, 10.16], "Sc65": [1.86, 8.42, 5.08], "Sc67": [1.12, 6.97, 10.95], "Sc68": [4.09, 5.87, 10.91], "Sc69": [-0.24, 10.01, 2.7], "Sc70": [2.52, 0.38, 4.27], "Sc72": [10.13, 1.0, 8.74], "Sc73": [1.79, 3.74, 9.44], "Sc74": [6.99, 6.54, 11.1], "Sc75": [2.17, 2.51, 6.78], "Sc76": [1.89, 5.85, 3.05], "Sc77": [4.43, 3.36, 3.67], "Sc78": [4.2, 10.81, 7.71], "Sc80": [9.18, 6.94, 2.57], "Sc81": [5.02, 6.85, 4.71], "Sc83": [2.25, 6.28, 7.65], "Sc86": [7.37, 0.85, 10.39], "Sc87": [6.77, 4.38, 8.81], "Sc88": [9.65, 4.55, 8.58], "Sc89": [10.04, 0.06, 5.79], "Sc90": [8.05, 8.02, 5.25], "Sc91": [4.6, 2.26, 9.55], "Sc92": [5.64, 7.17, 7.76], "Sc93": [4.56, 4.38, 6.59], "Sc94": [2.16, 11.11, 10.93], "Sc96": [10.69, 2.81, 4.1], "Sc98": [2.5, 2.76, 1.38], "Sc100": [6.76, 3.67, 1.19], "Sc101": [9.6, 4.31, 1.05], "Sc103": [-0.2, 5.67, 5.35], "C105": [8.6, 6.65, 7.97]}}]}